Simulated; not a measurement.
{"formula": "Ac3O4At", "space_group": "P4/mmm", "property": "electric field gradients and quadrupole couplings", "method": {"name": "r²SCAN", "program": "dft", "known_error": "In our tests on 74 crystals, 83 quadrupole couplings of various elements lay typically 10% from the measured ones, and within 25% four times in five, though small ones can be far off."}, "notes": ["The gradients are for atoms at rest. Vzz is the tensor's principal value of largest size. A coupling is the size of eQVzz/h, for the isotope's tabulated quadrupole moment Q (Stone, IAEA, INDC(NDS)-0833, 2021). A site's number counts its element's sites in the structure's order.", "Spin–orbit coupling is left out, which can move the gradients at and beside At. In our tests it moved some heavy elements' by next to nothing, and Bi's in Bi₂Se₃ by over half.", "The remaining notes are on the crystal's structure and ground state.", "Nearly all the compounds of At from which the hull is built are copies of like elements' compounds, so a missing competing phase is likelier than usual.", "Spin–orbit coupling, left out unless a result names it, is strong in At. In our r²SCAN tests it raised four astatides' formation energies by 0.2 eV per At atom, lowered KAtF₄'s by as much, and narrowed the astatides' gaps by up to 0.9 eV.", "The gap in r²SCAN is typically 20 to 30% too narrow, by our tests.", "With spin–orbit coupling a gap in r²SCAN is usually too narrow, so it needn't be nearer the real one than the gap without."], "values": {"sites": {"Ac1": {"Vzz_1e21_V_per_m2": -3.09, "asymmetry": 0.0}, "Ac2": {"Vzz_1e21_V_per_m2": 44.8, "asymmetry": 0.0}, "O": {"Vzz_1e21_V_per_m2": -0.82, "asymmetry": 0.05, "Vzz_axis": "at right angles to c", "isotope": "17O", "quadrupole_coupling_size_MHz": 0.509, "highest_NQR_line_MHz": 0.153}, "At": {"Vzz_1e21_V_per_m2": -1.58, "asymmetry": 0.0}}}, "structure": {"cell": {"a": 4.289, "c": 10.311}, "sites": [["Ac", "1a", 0, 0, 0], ["Ac", "2h", 0.5, 0.5, 0.2523], ["O", "4i", 0, 0.5, 0.1491], ["At", "1b", 0, 0, 0.5]], "relaxed_in": "r²SCAN", "starting_structure": "a guess, made by putting other elements into another crystal's structure, with its cell estimated from like compounds, by learned potentials and a fit to DFT's volumes"}, "ground_state": {"method": "r²SCAN", "program": "dft", "energy_above_hull_meV_per_atom": 0, "magnetic_order": "none"}, "notes_on_the_results": {"notes": ["Among the atoms of O, Vzz lies along 2 different directions.", "By Löwdin's projections, O's p orbital along the axis of Vzz holds 1.63 electrons, and the two across it 1.61 each on average. These counts move charge from anions to cations, so they compare only between sites with like neighbours, and to about 0.03 electron. In our tests an imbalance of under 0.2 electron followed the gradient poorly.", "We haven't compared a gradient at Ac1, Ac2 and At with measurement, so the known error doesn't cover it."]}, "run_times": {"this_property": ["r²SCAN single point with electric field gradients (8 atoms, 196 k-points): 8 s on 4 vCPUs (Intel Xeon).", "r²SCAN single point (8 atoms, 196 k-points): 15 s on 4 vCPUs (Intel Xeon).", "Together these used 92 vCPU-seconds."]}}